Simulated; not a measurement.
{"material": "amorphous SiO₂/largely crystalline HfO₂ with an oxide layer of 75% Ta and 25% Mo", "family": "dipole layers between amorphous silica and largely crystalline hafnia", "design": {"dopant": "Mo", "codopant": "Ta", "share": 75}, "added_cations_1e14_per_cm2": {"Mo": 1.81, "Ta": 5.44}, "method": "Learned potentials made this structure. NEP89 quenched the two films, and PET-MAD relaxed them, and then, with every mass set to 25 u, melted the middle of the stack at 5000 K, held it at 3200 K for 4.5 ps, cooled it to 1400 K in 9 ps and then to 100 K, and relaxed it. r²SCAN at 500 eV (PAW, Γ point, dipole correction) then relaxed it for up to 12 steps, towards 0.12 eV/Å. Atoms tagged 0 stayed where the potentials put them, and those tagged 2 moved as one body. The undoped stacks' and crystalline oxides' values were calculated beforehand in the DFT code, with the same PAW files. A threshold shift is the vacuum step of a blank, which is the same stack with a layer of HfO₂, less this stack's.", "check_against_measurements": "This method missed its check: for six elements, differences between mean shifts were 0.32 V off, where 0.25 was allowed and predicting no change gives 0.44. That supports a large change's direction, and not its size. The other quantities are unchecked. No measured shift was compared for Mo.", "limits": "There is no silicon channel, gate metal or fixed charge, and the layer was put at the interface by hand. The potentials have no explicit long-range electrostatics. PET-MAD's energies favour large dipoles more than r²SCAN's do, so it probably exaggerates differences between layers. The slab's free faces can set its gap. The melt's height is fixed by an assumed volume for each oxide, which the added thickness mostly repeats.", "note": "This is one small glass. Its step scatters from glass to glass by 0.6 to 1.2 V, depending on the layer, so only the mean of many is a prediction. A state's shares are as the DFT code divides it among the atoms, and another division would give other shares.", "zero_of_the_shifts": "The blank only adds HfO₂ to HfO₂, which should shift nothing, yet its vacuum step lies 0.26 ± 0.05 V from that of the stack with no layer, for an unknown cause. So the zero of these shifts is unsure by about that much, and those from the blank were mostly more negative than the measured ones.", "threshold_shift_of_all_cells_V": {"mean": -0.332, "standard_error": 0.071, "cells": 123, "mean_from_the_stack_with_no_layer": -0.061}, "r2SCAN": {"vacuum_step_hafnia_less_silica_eV": -0.895, "slab_gap_eV": 1.658, "highest_filled_state_shares": {"O": 0.96, "Si": 0.0, "Hf": 0.04, "Ta": 0.0, "Mo": 0.0}, "lowest_empty_state_shares": {"O": 0.35, "Si": 0.0, "Hf": 0.05, "Ta": 0.0, "Mo": 0.6}, "threshold_shift_V": 0.128, "largest_force_left_eV_per_angstrom": 0.104, "dopants": {"Mo": {"effective_coordination_number": 4.16, "oxygen_bond_angstrom": 1.795, "share_of_its_oxygens_on_Si": 0.22, "share_of_its_oxygens_on_Hf": 0.44}, "Ta": {"effective_coordination_number": 4.68, "oxygen_bond_angstrom": 1.916, "share_of_its_oxygens_on_Si": 0.33, "share_of_its_oxygens_on_Hf": 0.42}}, "Si_O_Si_bridges": 43, "oxygens_on_one_Si": 11, "O_O_bonds": 0}, "structure_from_the_learned_potentials": {"cell_angstrom": [10.5, 10.5, 30.0], "elements": "O Si Si O O Si Si O O Si O O O O O O Si Si O O O O O Si O O O O O Si O O Si Si Si O O O O O Si O Si O O Si O Si O O O O O O Si Si Si O Si O Si O O O O O Si Si Si O O O O O Hf O O O O O Hf O Hf O Hf O O O O Hf O O O O O Hf O Hf Hf O Hf O O Hf Hf O O O O Hf O O Hf O O Hf Hf O Hf Hf O Hf Hf O O O Hf O O O O Hf O Hf O O Hf Hf O O O O O O O O O O O O O O Ta O O O Ta Ta O O Mo Ta O Ta O O O Ta O O O O Mo", "tags": "10001001011011011111001100001111101001110010110010011001110010110010011122221221212122121122222112222121121211221221121211111121211221122211111111111111111111111111111111111", "positions_angstrom": [[3.09, 1.27, 9.533], [0.858, 0.258, 6.524], [0.683, 7.931, 6.176], [0.767, 7.976, 7.807], [8.621, 3.478, 13.348], [5.648, 7.048, 6.431], [1.409, 3.101, 6.589], [5.296, 5.815, 12.418], [6.904, 7.275, 5.379], [5.769, 1.735, 11.643], [5.055, 8.428, 17.0], [8.52, 2.298, 8.052], [6.249, 3.212, 12.191], [6.228, 0.353, 12.458], [2.857, 6.079, 7.896], [4.677, 10.482, 10.785], [9.98, 8.746, 13.964], [8.592, 2.484, 14.582], [10.204, 9.307, 12.473], [2.229, 9.204, 9.931], [10.346, 3.455, 6.331], [1.143, 9.414, 5.642], [0.311, 9.531, 15.084], [9.332, 8.994, 11.126], [4.306, 6.373, 5.775], [8.108, 4.556, 6.83], [7.948, 8.412, 7.463], [8.141, 2.042, 5.579], [7.828, 9.486, 11.396], [7.742, 2.662, 9.489], [6.726, 6.776, 10.302], [1.784, 5.566, 10.334], [5.38, 6.855, 11.174], [8.178, 8.204, 5.843], [6.152, 9.632, 11.048], [1.36, 10.481, 8.047], [1.685, 6.778, 5.648], [2.372, 0.36, 11.993], [6.379, 9.386, 9.439], [6.166, 9.761, 18.963], [8.206, 0.493, 6.132], [6.148, 6.028, 7.579], [9.099, 3.951, 11.905], [6.993, 0.261, 7.227], [1.636, 2.968, 10.791], [3.05, 10.497, 10.553], [1.627, 2.932, 8.176], [8.802, 3.104, 6.655], [10.086, 9.521, 9.79], [5.395, 8.51, 7.16], [6.852, 3.969, 9.081], [8.888, 2.921, 10.646], [4.191, 6.539, 10.133], [9.749, 0.4, 6.646], [2.838, 5.842, 6.302], [2.538, 2.752, 9.47], [8.26, 6.341, 10.459], [9.344, 7.393, 10.959], [6.639, 9.308, 7.896], [1.596, 1.596, 5.956], [1.577, 4.423, 11.489], [2.412, 4.269, 6.016], [5.443, 8.341, 11.77], [6.617, 1.663, 10.201], [9.667, 7.594, 5.653], [8.064, 9.692, 5.138], [3.136, 5.569, 9.407], [0.899, 9.18, 8.898], [7.376, 5.182, 8.148], [8.607, 5.883, 8.949], [8.196, 5.22, 11.584], [3.637, 3.989, 9.437], [4.561, 6.482, 23.051], [4.231, 8.232, 24.862], [3.082, 9.982, 24.436], [7.04, 4.732, 24.816], [7.684, 4.244, 18.96], [9.484, 8.235, 24.859], [7.083, 9.986, 22.856], [0.616, 5.983, 18.896], [0.419, 1.232, 23.33], [9.52, 3.608, 17.43], [5.676, 4.732, 23.338], [2.635, 6.926, 15.091], [3.086, 2.982, 24.434], [1.788, 4.738, 24.812], [3.046, 3.544, 16.993], [7.088, 6.476, 22.854], [3.832, 6.22, 18.562], [4.847, 8.026, 18.877], [4.559, 2.982, 23.043], [4.557, 9.985, 23.052], [9.81, 6.486, 23.046], [1.786, 1.232, 24.802], [9.483, 4.738, 24.862], [1.788, 10.018, 20.645], [6.263, 6.563, 19.066], [8.339, 6.483, 24.439], [5.674, 1.235, 23.341], [9.481, 1.228, 24.858], [8.337, 2.984, 24.444], [8.108, 1.059, 14.075], [1.833, 2.986, 22.85], [2.301, 4.977, 18.33], [4.756, 2.719, 16.492], [7.089, 2.983, 22.858], [3.012, 1.29, 20.285], [9.809, 2.986, 23.054], [3.289, 4.17, 19.934], [7.197, 9.962, 20.805], [9.803, 9.983, 23.041], [7.042, 8.232, 24.808], [1.836, 2.883, 20.75], [1.833, 9.98, 22.849], [1.838, 6.482, 22.85], [5.294, 4.652, 19.287], [7.209, 6.651, 20.833], [4.228, 1.237, 24.862], [4.716, 0.838, 19.404], [3.085, 6.482, 24.437], [0.32, 4.222, 21.116], [0.974, 2.806, 16.41], [9.832, 4.423, 19.406], [4.669, 1.217, 14.911], [5.944, 4.962, 21.12], [1.075, 4.967, 16.278], [0.424, 4.737, 23.335], [8.36, 8.729, 14.254], [1.79, 8.234, 24.806], [9.557, 0.244, 17.024], [8.717, 8.388, 18.128], [8.337, 9.982, 24.438], [7.039, 1.237, 24.817], [10.06, 7.767, 19.614], [5.897, 8.261, 21.12], [4.23, 4.728, 24.857], [0.423, 8.236, 23.331], [5.671, 8.234, 23.338], [0.706, 8.354, 21.155], [5.811, 0.958, 21.087], [5.214, 2.667, 18.678], [0.679, 1.188, 21.152], [8.283, 5.824, 16.509], [3.562, 9.381, 19.744], [5.883, 4.42, 17.129], [4.22, 2.138, 12.28], [4.462, 0.754, 17.299], [0.722, 9.453, 18.885], [2.662, 9.228, 16.847], [2.816, 4.504, 12.553], [4.777, 3.884, 14.701], [0.607, 7.635, 16.851], [8.045, 10.062, 17.793], [2.055, 2.256, 14.617], [6.934, 10.357, 16.176], [10.443, 7.138, 14.093], [4.278, 9.823, 15.956], [3.069, 1.08, 13.649], [8.49, 8.381, 20.805], [7.496, 2.995, 15.723], [1.034, 6.617, 15.499], [7.013, 10.025, 14.283], [5.399, 9.125, 14.485], [0.882, 9.847, 16.955], [10.046, 2.403, 15.19], [1.554, 1.062, 17.1], [8.314, 0.452, 19.437], [4.677, 4.11, 12.92], [2.933, 9.953, 14.498], [1.071, 3.317, 18.794], [0.119, 4.491, 12.138], [9.009, 6.07, 20.188], [7.782, 4.321, 17.084]]}, "structure_after_r2SCAN": {"cell_angstrom": [10.5, 10.5, 30.0], "elements": "O Si Si O O Si Si O O Si O O O O O O Si Si O O O O O Si O O O O O Si O O Si Si Si O O O O O Si O Si O O Si O Si O O O O O O Si Si Si O Si O Si O O O O O Si Si Si O O O O O Hf O O O O O Hf O Hf O Hf O O O O Hf O O O O O Hf O Hf Hf O Hf O O Hf Hf O O O O Hf O O Hf O O Hf Hf O Hf Hf O Hf Hf O O O Hf O O O O Hf O Hf O O Hf Hf O O O O O O O O O O O O O O Ta O O O Ta Ta O O Mo Ta O Ta O O O Ta O O O O Mo", "tags": "10001001011011011111001100001111101001110010110010011001110010110010011122221221212122121122222112222121121211221221121211111121211221122211111111111111111111111111111111111", "positions_angstrom": [[3.178, 1.2, 9.422], [0.858, 0.258, 6.524], [0.683, 7.931, 6.176], [0.767, 7.976, 7.807], [8.841, 3.35, 13.367], [5.648, 7.048, 6.431], [1.409, 3.101, 6.589], [5.403, 5.709, 12.376], [6.904, 7.275, 5.379], [5.996, 1.776, 11.624], [5.442, 8.061, 16.693], [8.52, 2.298, 8.052], [6.485, 3.154, 12.298], [6.155, 0.244, 12.208], [2.857, 6.079, 7.896], [4.659, 10.034, 10.387], [10.429, 8.454, 13.794], [8.842, 2.15, 14.417], [10.498, 9.152, 12.343], [2.197, 9.099, 9.884], [10.346, 3.455, 6.331], [1.143, 9.414, 5.642], [0.767, 9.262, 14.884], [9.435, 8.923, 11.132], [4.306, 6.373, 5.775], [8.108, 4.556, 6.83], [7.948, 8.412, 7.463], [8.141, 2.042, 5.579], [7.942, 9.33, 11.698], [7.793, 2.694, 9.47], [6.809, 6.639, 10.26], [1.884, 5.479, 10.347], [5.463, 6.735, 11.129], [8.178, 8.204, 5.843], [6.118, 9.528, 10.972], [1.36, 10.481, 8.047], [1.685, 6.778, 5.648], [2.566, 0.261, 11.854], [6.769, 9.357, 9.485], [6.578, 9.334, 18.686], [8.206, 0.493, 6.132], [6.148, 6.028, 7.579], [9.216, 3.9, 11.92], [6.993, 0.261, 7.227], [1.775, 2.876, 10.769], [3.112, 10.369, 10.376], [1.627, 2.932, 8.176], [8.802, 3.104, 6.655], [10.06, 9.546, 9.769], [5.395, 8.51, 7.16], [6.852, 3.969, 9.081], [8.939, 2.929, 10.624], [4.275, 6.452, 10.086], [9.749, 0.4, 6.646], [2.838, 5.842, 6.302], [2.616, 2.685, 9.408], [8.356, 6.256, 10.442], [9.429, 7.346, 10.856], [6.639, 9.308, 7.896], [1.596, 1.596, 5.956], [1.704, 4.319, 11.484], [2.412, 4.269, 6.016], [5.557, 8.204, 11.732], [6.686, 1.676, 10.148], [9.667, 7.594, 5.653], [8.064, 9.692, 5.138], [3.192, 5.505, 9.37], [0.899, 9.18, 8.898], [7.376, 5.182, 8.148], [8.676, 5.783, 8.934], [8.339, 5.204, 11.644], [3.705, 3.932, 9.341], [4.98, 6.019, 22.78], [4.65, 7.768, 24.591], [3.501, 9.519, 24.166], [7.458, 4.269, 24.545], [8.077, 3.851, 18.747], [9.903, 7.772, 24.589], [7.501, 9.522, 22.586], [0.981, 5.583, 18.61], [0.837, 0.769, 23.059], [9.893, 3.289, 17.144], [6.094, 4.268, 23.067], [3.142, 6.626, 14.921], [3.504, 2.519, 24.163], [2.206, 4.274, 24.542], [3.413, 3.145, 16.819], [7.507, 6.013, 22.584], [4.191, 5.847, 18.343], [5.256, 7.621, 18.576], [4.977, 2.519, 22.772], [4.976, 9.522, 22.781], [10.228, 6.023, 22.776], [2.205, 0.769, 24.532], [9.902, 4.274, 24.592], [2.221, 9.578, 20.397], [6.65, 6.154, 18.813], [8.757, 6.019, 24.169], [6.092, 0.771, 23.07], [9.9, 0.765, 24.587], [8.756, 2.52, 24.174], [8.284, 0.842, 13.683], [2.252, 2.523, 22.579], [2.687, 4.593, 18.085], [5.144, 2.39, 16.312], [7.507, 2.52, 22.587], [3.41, 0.869, 19.994], [10.228, 2.523, 22.783], [3.657, 3.767, 19.694], [7.608, 9.533, 20.534], [10.222, 9.519, 22.77], [7.461, 7.769, 24.537], [2.217, 2.439, 20.48], [2.252, 9.516, 22.578], [2.256, 6.019, 22.579], [5.642, 4.258, 19.071], [7.612, 6.231, 20.57], [4.646, 0.774, 24.591], [5.131, 0.421, 19.156], [3.504, 6.018, 24.167], [0.724, 3.805, 20.864], [1.237, 2.466, 16.192], [10.215, 4.025, 19.171], [5.004, 1.015, 14.678], [6.351, 4.534, 20.866], [1.5, 4.612, 15.976], [0.843, 4.273, 23.064], [8.836, 8.366, 14.164], [2.209, 7.771, 24.536], [9.985, -0.08, 16.84], [9.155, 8.015, 17.827], [8.755, 9.518, 24.168], [7.458, 0.773, 24.546], [10.474, 7.355, 19.345], [6.316, 7.835, 20.859], [4.648, 4.265, 24.586], [0.841, 7.773, 23.061], [6.09, 7.77, 23.067], [1.131, 7.902, 20.882], [6.203, 0.51, 20.835], [5.624, 2.276, 18.467], [1.094, 0.736, 20.886], [8.594, 5.463, 16.263], [3.988, 8.962, 19.477], [6.224, 4.113, 16.94], [4.401, 2.119, 12.062], [4.921, 0.388, 17.048], [1.154, 9.058, 18.652], [3.09, 8.945, 16.596], [2.918, 4.405, 12.573], [4.962, 3.744, 14.65], [1.061, 7.289, 16.575], [8.451, 9.68, 17.513], [2.344, 1.994, 14.42], [7.41, 9.994, 15.857], [10.991, 6.889, 13.807], [4.705, 9.503, 15.693], [3.391, 0.856, 13.471], [8.898, 7.968, 20.504], [7.775, 2.547, 15.627], [1.526, 6.282, 15.234], [7.476, 9.646, 13.921], [5.841, 8.859, 14.199], [1.297, 9.534, 16.751], [10.315, 1.949, 14.964], [1.942, 0.759, 16.87], [8.674, 0.076, 19.169], [4.799, 4.013, 12.898], [3.356, 9.676, 14.236], [1.429, 2.932, 18.541], [0.247, 4.395, 12.12], [9.428, 5.67, 19.961], [8.114, 3.977, 16.888]]}, "run_times": ["melt and quench of 2 cells with the learned potential PET-MAD, 64 runs (173 atoms): 2,261 to 5,002 s each on 4 vCPUs (AMD EPYC, Intel Xeon).", "r²SCAN relaxation, 128 runs (173 atoms): 143 to 1,154 s each on 16 vCPUs (AMD EPYC, Intel Xeon).", "HSE06 single point, 4 runs (173 atoms): 465 to 1,065 s each on 16 vCPUs (AMD EPYC, Intel Xeon)."]}